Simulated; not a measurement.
{"what": "The least recoil energy that knocks Ga off a surface, as in sputtering and in the ion step of plasma atomic layer etching", "surface": "a rearranged form of bare β-Ga₂O₃(010)", "kick": "It's given to the Ga atom, 50° from the outward normal, towards one azimuth that was drawn at random from those with no atom straight ahead.", "series": "Other records change the material, its ending, the modifier, its coverage, the kicked atoms or the angle.", "method": "Born–Oppenheimer molecular dynamics in plane-wave PAW DFT, with r²SCAN in VASP, a cutoff of 400 eV and no dipole correction. It has Γ alone, Gaussian smearing of 0.08 eV, whose free energy it follows, and the PAW files Ga_d and O.", "search": "The kicked atoms are given one common velocity, and the rest start still, at 0 K. Velocity Verlet moves them on VASP's forces, with no thermostat and a time step that keeps each move under about 0.1 Å. As bonds stretch, the electrons are solved again from spin-polarised starts, and a lower state is taken. A trial near the threshold then goes back to about where that state became the lower. The energy that it still gains is added to the outward motion of the kicked atoms and their ligands. A trial ends once the leading atom has turned back, or has come clear, with whatever it carries, by 2.5 Å more than the covalent radii's sum and at least 4 Å, or by 0.8 Å less once it's over the whole slab and pulled by under 0.2 eV/Å. One that does neither in 1.6 ps or 700 steps, or that nears the slab's next image, counts as not leaving. One that is clear counts as leaving if it has energy to spare. That is its kinetic energy along the normal, less the binding that remains and the numerical drift of the total energy, of which a hot molecule, or one with atoms that weren't kicked, is charged only its rise's share. The binding comes from the slab and the fragment calculated apart, each neutral and as it stands. Kicks are tried until one that takes it off and one that doesn't lie within 6%. That assumes that a stronger kick never does less, which can fail where the atom runs into others or can take them with it. Where that seemed likely, a weaker kick was tried too.", "limits": "This is one site and one direction, and counts only the first flight. What leaves is taken to be neutral, and the electrons stay in their lowest state that was found. Their total spin is free to change, which a real flight may be too quick for, and would then cost more. There are no vibrations, which would spread the threshold, and no spin–orbit coupling, which would lower it for a heavy open-shell atom. It isn't the ion energy at which sputtering begins, since an ion passes on only part of its energy, and that has to be turned outwards.", "check_against_measurements": "Three thresholds in r²SCAN were checked against electron-beam damage. A threshold's largest part is the energy to free an atom, which was checked by 24 elements' cohesive energies, without zero-point or spin–orbit terms. In r²SCAN those are a mean of 0.36 eV (6%) off, and the differences between elements 0.51 eV (25%), of which 94% have the right sign. The three thresholds meet the marks that were set beforehand, and those differences miss theirs, of 20%. Neither check has a surface of this sort, so it's unchecked.", "slab": "Ga₄₈O₇₂, over 137 Å². The slab was cut from the bulk crystal, with 6 planes, of which the lowest 2 are held. Its back is bare and relaxed. All that, and any count in its name, describes the surface as it was first made. A further search with nothing added, on learned potentials and then in DFT, found a rearranged form, which is the start here. Its energy against the first, in eV a cell, is -1.19 in r²SCAN+rVV10, -2.11 in RPBE and -1.30 in rev-vdW-DF2. Back bonds broken: 10 Ga–O. New ones: 14 Ga–O. A real surface needn't have this form. Its lattice is r²SCAN+rVV10's, from our DFT code. Its free atoms were relaxed in r²SCAN in VASP, to a largest force of 0.03 eV/Å.", "threshold_in_r²SCAN": {"eV": 20.3, "between_eV": [19.48, 20.55], "found": "where the spare energy vanishes, by interpolation", "the_Ga_leaves_just_above_it_as": "Ga", "ratio_to_the_frozen_removal_energy": 1.81, "note": "After a kick of 19.48 eV, Ga comes clear, but too slowly along the normal to get away. It then still has 6.1 eV of sideways motion, and wasn't followed further, so it might bounce off, and a kick under this threshold remove it in the end."}, "the_kicked_atoms": {"about": "In r²SCAN, before the kick. Bonds are judged by distance, up to 1.25 times the covalent radii's sum, but none is counted between a compound's cations, and only one for an H on a non-metal. Bader's charges scatter by about 0.1 e between like atoms.", "kicked_mass_Da": 69.7, "depth_of_the_Ga_under_the_highest_atom_Å": 0.29, "bonds_to_the_rest_Å": {"Ga–O": [1.84, 1.84, 1.92, 1.92]}, "in_the_way": "Going straight, a kicked Ga would pass 1.55 Å from O 77. They're 1.84 Å apart at rest, and their covalent radii sum to 1.88. So it probably has to squeeze past, and the threshold may not be a measure of its bonds alone.", "Bader_charges_e": {"the_kicked_Ga": 1.83, "mean_of_the_atoms_that_hold_it": {"O": -1.23}}, "the_slab's_gap_on_these_k_points_eV": 1.99}, "frozen_removal_energy": {"about": "The energy to take the kicked atoms far away with every atom frozen, theirs and the slab's, as single points on the r²SCAN structure. The slab and the free atoms are each neutral, and each the lowest that a few starting spins led to. The other methods start from r²SCAN's electronic states, and only rVV10 has long-range dispersion. Nothing relaxes, so it's more than a desorption energy.", "eV": {"r²SCAN": 11.19, "r²SCAN+rVV10": 11.38, "PBEsol": 11.76, "RPBE": 9.94, "HSE06": 11.26}, "the_methods": "agree that it costs energy", "spread_eV": 1.81, "spread_%_of_r²SCAN's": 16.2, "moments_in_r²SCAN_μB": {"free Ga": 1, "the slab that is left": 3.0}}, "trials_in_r²SCAN": [{"kick_eV": 19.48, "outcome": "Ga comes clear, but would fall back", "after_fs": 165, "steps_calculated": 97, "highest_rise_Å": 4.76, "kinetic_energy_along_the_normal_eV": 1.21, "binding_that_remains_eV": 1.6, "spare_eV": -0.47, "gained_by_changes_of_spin_state_eV": 0.04, "drift_of_the_total_energy_%_of_the_kick": 0.4}, {"kick_eV": 20.55, "outcome": "Ga leaves", "after_fs": 152, "steps_calculated": 95, "highest_rise_Å": 4.82, "kinetic_energy_along_the_normal_eV": 1.78, "binding_that_remains_eV": 1.53, "spare_eV": 0.18, "gained_by_changes_of_spin_state_eV": 0.04, "drift_of_the_total_energy_%_of_the_kick": 0.3}, {"kick_eV": 22.03, "outcome": "Ga leaves", "after_fs": 137, "steps_calculated": 92, "highest_rise_Å": 4.81, "kinetic_energy_along_the_normal_eV": 2.54, "binding_that_remains_eV": 1.57, "spare_eV": 0.91, "gained_by_changes_of_spin_state_eV": 0.05, "drift_of_the_total_energy_%_of_the_kick": 0.3}, {"kick_eV": 24.84, "outcome": "Ga leaves", "after_fs": 118, "steps_calculated": 88, "highest_rise_Å": 4.75, "kinetic_energy_along_the_normal_eV": 3.91, "binding_that_remains_eV": 1.66, "spare_eV": 2.21, "gained_by_changes_of_spin_state_eV": 0.06, "drift_of_the_total_energy_%_of_the_kick": 0.2}], "the_slowest_flight_that_left": {"about": "In r²SCAN, after the kick of 20.55 eV. The rise, the kinetic energy and the pull are along the normal, for the centre of mass of the kicked atoms with any ligands that hung on them, less any that have broken away. Their moment is that within the PAW spheres, which hold only part of it.", "columns": ["fs", "rise_Å", "kinetic_energy_eV", "the_cell's_potential_energy_eV", "pull_back_eV_per_Å", "moment_μB"], "rows": [[11.1, 0.52, 7.42, 3.1, 3.12, 0.0], [23.45, 1.06, 6.01, 5.4, 2.84, 0.28], [35.25, 1.51, 5.05, 6.92, 1.44, 0.0], [49.18, 2.01, 4.3, 7.84, 1.48, 0.01], [65.44, 2.55, 3.62, 8.44, 1.08, 0.0], [80.62, 3.01, 3.13, 9.22, 1.01, 0.0], [97.96, 3.5, 2.65, 9.47, 0.92, 0.0], [117.53, 4.01, 2.2, 10.0, 0.75, 0.03], [139.33, 4.53, 1.89, 10.54, 0.45, 0.08]], "hardest_pull_eV_per_Å": 3.51, "at_a_rise_of_Å": 0.64, "as_Ga_comes_clear": {"angle_from_the_normal_deg": 63, "kinetic_energy_of_its_sideways_motion_eV": 6.8, "kinetic_energy_of_the_slab_eV": 1.19, "largest_move_of_an_atom_of_the_slab_Å": 2.63}}, "least_energy_of_a_particle_that_could_give_the_kick": {"about": "By the kinematics of one elastic head-on collision, from the r²SCAN threshold. They hold only for one direct hit from behind the atom, as by an electron that has crossed a thin foil, and aren't thresholds for a plasma's ions.", "an_ion_eV": {"He": 98.6, "Ne": 29.1, "Ar": 21.9, "Kr": 20.4, "Xe": 22.3}, "an_electron_keV": 448.0}, "tests_of_the_method": {"The frozen removal energy in r²SCAN on a shifted 2×2 mesh": {"eV": 11.23, "difference_eV": 0.04, "difference_%": 0.4}}, "structure": {"about": "In Å, with atoms counted from 0.", "cell": [[11.595, 0.0, 0.0], [-2.913, 11.854, 0.0], [0.0, 0.0, 23.2]], "symbols": ["Ga", "Ga", "Ga", "Ga", "Ga", "Ga", "Ga", "Ga", "O", "O", "O", "O", "O", "O", "O", "O", "O", "O", "O", "O", "Ga", "Ga", "Ga", "Ga", "Ga", "Ga", "Ga", "Ga", "O", "O", "O", "O", "O", "O", "O", "O", "O", "O", "O", "O", "Ga", "Ga", "Ga", "Ga", "O", "O", "O", "O", "O", "O", "Ga", "Ga", "Ga", "Ga", "O", "O", "O", "O", "O", "Ga", "Ga", "Ga", "Ga", "O", "O", "O", "Ga", "Ga", "Ga", "Ga", "O", "O", "O", "O", "O", "O", "O", "O", "O", "O", "Ga", "Ga", "Ga", "Ga", "O", "O", "O", "O", "O", "O", "Ga", "Ga", "Ga", "Ga", "O", "O", "O", "O", "O", "Ga", "Ga", "Ga", "Ga", "O", "O", "O", "Ga", "Ga", "Ga", "Ga", "O", "O", "O", "O", "O", "O", "O", "O", "O", "O"], "positions": [[2.92, 7.38, 2.366], [8.718, 7.38, 2.366], [-0.049, 4.481, 2.366], [5.748, 4.481, 2.366], [1.456, 10.06, 2.404], [7.253, 10.06, 2.404], [1.415, 1.8, 2.404], [7.212, 1.8, 2.404], [-1.263, 7.878, 2.001], [4.535, 7.878, 2.001], [4.134, 3.983, 2.0], [9.931, 3.983, 2.0], [1.372, 8.219, 2.035], [7.17, 8.219, 2.035], [1.499, 3.641, 2.036], [7.296, 3.641, 2.036], [1.456, 0.069, 2.014], [7.253, 0.069, 2.014], [1.416, 11.791, 2.014], [7.213, 11.791, 2.014], [4.34, 0.983, 3.488], [10.137, 0.983, 3.488], [-1.469, 10.877, 3.488], [4.329, 10.877, 3.488], [3.006, 4.064, 3.47], [8.803, 4.064, 3.47], [-0.135, 7.796, 3.471], [5.663, 7.796, 3.471], [0.068, 2.008, 3.723], [5.866, 2.008, 3.723], [2.803, 9.852, 3.722], [8.6, 9.852, 3.722], [2.818, 2.07, 3.684], [8.616, 2.07, 3.684], [0.053, 9.79, 3.684], [5.85, 9.79, 3.684], [0.099, 5.854, 3.574], [5.896, 5.854, 3.574], [2.772, 6.006, 3.574], [8.57, 6.006, 3.574], [2.857, 6.94, 5.203], [0.017, 4.921, 5.203], [1.515, 9.952, 5.204], [1.353, 1.906, 5.201], [-1.303, 7.763, 5.086], [4.176, 4.099, 5.084], [1.292, 7.968, 5.154], [1.58, 3.893, 5.152], [1.479, -0.026, 5.128], [4.309, 0.031, 5.127], [4.356, 1.058, 6.675], [-1.487, 10.803, 6.677], [3.049, 4.078, 6.639], [-0.18, 7.784, 6.644], [0.143, 1.971, 6.697], [2.785, 2.077, 6.63], [0.084, 9.783, 6.635], [0.047, 5.887, 6.751], [2.829, 5.975, 6.752], [2.869, 6.988, 8.337], [0.002, 4.87, 8.332], [1.43, 9.961, 8.093], [1.437, 1.906, 8.086], [-1.382, 8.015, 8.146], [4.255, 3.841, 8.141], [-1.467, 11.84, 8.203], [3.081, 3.821, 9.69], [-0.026, 11.862, 9.422], [4.338, 5.926, 10.926], [-0.206, 8.036, 9.692], [7.353, 3.804, 8.307], [5.806, 6.038, 9.69], [2.87, 5.815, 9.69], [1.319, 8.06, 8.317], [2.724, 9.893, 6.702], [1.419, 11.881, 8.205], [-0.406, 13.68, 9.691], [4.045, 4.136, 11.218], [0.354, 10.043, 9.691], [4.627, 7.716, 11.22], [8.654, 6.94, 5.203], [5.814, 4.921, 5.203], [7.312, 9.952, 5.204], [7.15, 1.906, 5.201], [4.494, 7.763, 5.086], [9.974, 4.099, 5.084], [7.089, 7.967, 5.154], [7.378, 3.893, 5.152], [7.276, -0.026, 5.128], [10.106, 0.031, 5.127], [10.154, 1.058, 6.675], [4.311, 10.803, 6.677], [8.847, 4.077, 6.639], [5.617, 7.783, 6.644], [5.941, 1.971, 6.697], [8.582, 2.076, 6.63], [5.881, 9.783, 6.635], [5.845, 5.887, 6.751], [8.626, 5.975, 6.752], [8.666, 6.988, 8.337], [5.799, 4.87, 8.332], [7.228, 9.961, 8.093], [7.234, 1.906, 8.086], [4.415, 8.016, 8.146], [10.052, 3.841, 8.141], [4.331, 11.84, 8.203], [8.878, 3.821, 9.69], [5.772, 11.862, 9.422], [10.135, 5.926, 10.926], [5.591, 8.036, 9.692], [13.15, 3.804, 8.307], [11.604, 6.038, 9.69], [8.668, 5.815, 9.689], [7.116, 8.06, 8.317], [8.522, 9.893, 6.702], [7.217, 11.881, 8.205], [5.392, 13.68, 9.691], [9.843, 4.136, 11.218], [6.151, 10.043, 9.691], [10.424, 7.716, 11.22]], "held_atoms": [0, 1, 2, 3, 4, 5, 6, 7, 8, 9, 10, 11, 12, 13, 14, 15, 16, 17, 18, 19, 20, 21, 22, 23, 24, 25, 26, 27, 28, 29, 30, 31, 32, 33, 34, 35, 36, 37, 38, 39], "kicked_atoms": [68], "direction_of_the_kick": [-0.691, -0.331, 0.643], "moves_of_over_0.2_Å_by_the_end_of_the_trial_at_20.55_eV": {"Ga 52": [0.04, -0.04, 0.21], "Ga 59": [-0.07, -0.19, 0.24], "O 64": [-0.08, 0.06, 0.28], "Ga 66": [-0.41, 0.08, 0.24], "Ga 68": [-6.49, -2.32, 4.82], "O 71": [0.1, -0.15, 0.37], "O 72": [0.18, -0.12, 0.24], "O 77": [-2.6, -0.41, 0.1], "O 79": [0.21, 1.46, -0.35], "Ga 100": [-0.05, -0.03, 0.19], "O 103": [-0.07, -0.19, 0.13], "Ga 109": [-0.09, -0.34, 0.12], "O 117": [-0.21, 0.1, 0.15], "O 118": [0.18, 0.19, 0.12]}}, "run_times": ["r²SCAN relaxation in VASP (120 atoms): 1,252 s on 32 vCPUs (AMD EPYC).", "single point in VASP (r²SCAN), 8 runs (119 to 120 atoms): 288 to 3,889 s each on 32 vCPUs (AMD EPYC, Intel Xeon).", "single points of a free atom or molecule in VASP, in several spin states (r²SCAN) (1 atoms): 47 s on 16 vCPUs (AMD EPYC).", "a leg of a r²SCAN trajectory in VASP, 19 runs (120 atoms): 4,513 to 5,169 s each on 32 vCPUs (AMD EPYC, Intel Xeon).", "single points in VASP (r²SCAN, r²SCAN+rVV10, PBEsol, RPBE), 2 runs (119 to 120 atoms): 335 to 848 s each on 32 vCPUs (AMD EPYC, Intel Xeon).", "single points of a free atom or molecule in VASP, in several spin states (r²SCAN, r²SCAN+rVV10, PBEsol, RPBE) (1 atoms): 77 s on 16 vCPUs (AMD EPYC).", "r²SCAN single point in VASP, with Bader's charges by critic2 (120 atoms): 233 s on 32 vCPUs (AMD EPYC).", "single points in VASP (r²SCAN, HSE06), 2 runs (119 to 120 atoms): 1,118 to 3,139 s each on 32 vCPUs (AMD EPYC).", "single points of a free atom or molecule in VASP, in several spin states (r²SCAN, HSE06) (1 atoms): 73 s on 16 vCPUs (AMD EPYC)."]}